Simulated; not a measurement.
{"formula": "LaYMo2Si2C", "space_group": "Cm", "property": "plasma frequency and Fermi velocity", "method": {"name": "r²SCAN", "program": "The DFT code and BoltzTraP2 26.3.1", "known_error": "In our tests on 28 metals, its plasma frequencies missed the measured ones by 13% in the median and were mostly too high, most of all in the magnets Fe and FeSn, at 1.7 and 2.6 times the measured."}, "notes": ["BoltzTraP2 interpolated the bands from 3554 irreducible k-points. The sums over the Fermi surface are at 300 K, without spin–orbit coupling. The plasma frequency is Drude's, unscreened. All electrons are taken to have one mean free path λ, which isn't calculated. Correlations that make electrons heavier are left out."], "values": {"plasma_frequency_eV": 1.79, "rms_fermi_velocity_1e5_m_per_s": 3.27, "resistivity_times_mean_free_path_1e-16_ohm_m2": 58.6, "lowest_plasma_frequency_eV": 1.41, "highest_plasma_frequency_eV": 2.09, "resistivity_times_mean_free_path_along_best_axis_1e-16_ohm_m2": 43.4, "resistivity_times_mean_free_path_along_worst_axis_1e-16_ohm_m2": 81.6}, "structure": {"cell": {"a": 11.238, "b": 3.909, "c": 7.326, "beta": 126.16}, "sites": [["La", "2a", 0, 0, 0], ["Y", "2a", 0.1509, 0, 0.5964], ["Mo", "2a", 0.3738, 0, 0.2241], ["Mo", "2a", 0.7841, 0, 0.3843], ["Si", "2a", 0.4434, 0, 0.6251], ["Si", "2a", 0.7112, 0, 0.974], ["C", "2a", 0.5818, 0, 0.3152]], "relaxed_in": "r²SCAN", "starting_structure": "a calculated one from the Open Quantum Materials Database"}, "ground_state": {"method": "r²SCAN", "program": "dft", "energy_above_hull_meV_per_atom": 16, "magnetic_order": "none"}, "notes_on_the_results": {"notes": ["The plasma frequency is 2.09 eV at 10° from a, 1.79 along b and 1.41 at 10° from the normal to the ab plane, with a root mean square of 1.79. On their own k-mesh, these sums have 0.21 states per eV and atom at the Fermi level.", "The resistivity times λ is 43.4 × 10⁻¹⁶ Ω m² at 12° from a, 62.7 along b and 81.6 at 12° from the normal to the ab plane, with a harmonic mean of 58.6."]}, "run_times": {"this_property": ["r²SCAN single point with band energies, 8 runs (7 atoms, 360 k-points): from 10 s (bands at 163 k-points) to 35 s (bands at 1,777 k-points) on 16 vCPUs (AMD EPYC), summing to 2.6 min.", "BoltzTraP2, band interpolation and Boltzmann transport, 3 runs (7 atoms): from 2 s (3 bands, 163 irreducible k-points) to 6 s (4 bands, 1,224 irreducible k-points) on 4 vCPUs (AMD EPYC), summing to 11 s.", "BoltzTraP2, band interpolation and Boltzmann transport (7 atoms, 4 bands, 3,554 irreducible k-points): 34 s on 32 vCPUs (AMD EPYC).", "Together these used 61 vCPU-minutes."]}}